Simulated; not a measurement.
{"formula": "Ni2IrAu", "space_group": "P4/mmm", "property": "plasma frequency and Fermi velocity", "method": {"name": "r²SCAN", "program": "The DFT code and BoltzTraP2 26.3.1", "known_error": "In our tests on 28 metals, its plasma frequencies missed the measured ones by 13% in the median and were mostly too high, most of all in the magnets Fe and FeSn, at 1.7 and 2.6 times the measured."}, "notes": ["BoltzTraP2 interpolated the bands from 480 irreducible k-points. The sums over the Fermi surface are at 300 K, without spin–orbit coupling. The plasma frequency is Drude's, unscreened. All electrons are taken to have one mean free path λ, which isn't calculated. Correlations that make electrons heavier are left out.", "These are the figures of the magnetic order that is given, and can change much with that order.", "The remaining notes are on the crystal's structure and ground state.", "r²SCAN can give a metal moments that are too large, or that the real one lacks, and can choose the wrong order."], "caution": "The crystal's structure or ground state is in some doubt; see the notes after the results.", "values": {"plasma_frequency_eV": 4.79, "rms_fermi_velocity_1e5_m_per_s": 3.57, "resistivity_times_mean_free_path_1e-16_ohm_m2": 8.55, "lowest_plasma_frequency_eV": 3.55, "highest_plasma_frequency_eV": 5.31, "resistivity_times_mean_free_path_along_best_axis_1e-16_ohm_m2": 6.84, "resistivity_times_mean_free_path_along_worst_axis_1e-16_ohm_m2": 17.1}, "structure": {"cell": {"a": 2.71, "c": 7.242}, "sites": [["Ni", "2g", 0, 0, 0.2345], ["Ir", "1c", 0.5, 0.5, 0], ["Au", "1d", 0.5, 0.5, 0.5]], "relaxed_in": "r²SCAN", "starting_structure": "a calculated one from the Alexandria database"}, "ground_state": {"method": "r²SCAN", "program": "dft", "energy_above_hull_meV_per_atom": 88, "magnetic_order": "antiferromagnetic", "kind_of_order_is_decided_in_this_method": false}, "notes_on_the_results": {"notes": ["The plasma frequency is 5.31 eV in the ab plane and 3.55 along c, with a root mean square of 4.79. On their own k-mesh, these sums have 0.92 states per eV and atom at the Fermi level.", "The resistivity times λ is 6.84 × 10⁻¹⁶ Ω m² in the ab plane and 17.1 along c, with a harmonic mean of 8.55.", "The remaining notes are on the crystal's structure and ground state.", "The magnetic order is undecided, since the lowest states are too close to rank with confidence."]}, "run_times": {"this_property": ["r²SCAN single point with band energies, 5 runs (8 atoms, 1,944 k-points, spin-polarised): from 24 s (bands at 200 k-points) to 46 s (bands at 480 k-points) on 16 vCPUs, summing to 2.6 min.", "BoltzTraP2, band interpolation and Boltzmann transport, 3 runs (8 atoms, 26 bands): from 7 s (84 irreducible k-points) to 13 s (480 irreducible k-points) on 4 vCPUs (AMD EPYC), summing to 30 s.", "Together these used 43 vCPU-minutes."]}}